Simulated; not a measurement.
{"title": "On chlorinated monoclinic HfO₂(-111), with 9.2 Cl per nm², one Hf atom takes 4 NMe₂ in exchange for the surface's halide", "sort": "ligand exchange", "process": "A model of a step in thermal atomic layer etching. Materials and reagents are varied systematically, so this pair needn't be a known or workable etch.", "surface": "chlorinated monoclinic HfO₂(-111), with 9.2 Cl per nm². The reacting atom is one of the top Hf atoms, chosen for its bonds to Cl. As prepared it has 4 O and 3 Cl as neighbours, of which no Cl is terminal. But the starting surface here is a rebuilt form that a search found, 0.76 eV below the prepared one in r²SCAN+rVV10, in which the Hf atom has already come out onto the surface, 3.2 Å from its site, and has 5 Cl and 1 O as neighbours. Some O and Cl have also changed sites.", "notation": "Each energy is that of its equation's right side less the left, so it's negative where energy is released. What isn't in square brackets is a gas. NMe₂ is dimethylamide.", "series": [{"series": "On surfaces of HfO₂ that end in a halide, a metal atom takes 4 NMe₂ in exchange for the surface's halide", "what_changes": "the face or the site", "here": "chlorinated monoclinic HfO₂(-111), with 9.2 Cl per nm²"}, {"series": "On chlorinated monoclinic HfO₂(-111), with 9.2 Cl per nm², one Hf atom takes 4 of an anionic ligand in exchange for the surface's halide", "what_changes": "the ligand", "here": "NMe₂"}, {"series": "On chlorinated monoclinic HfO₂(-111), with 9.2 Cl per nm², one Hf atom takes one NMe₂ after another", "what_changes": "their number", "here": 4}, {"series": "On chlorides, heavier halides and chlorinated surfaces, a metal atom takes as many NMe₂ as its valence", "what_changes": "the surface", "here": "chlorinated monoclinic HfO₂(-111), with 9.2 Cl per nm²"}], "method": {"slab": "The slab was cut from the bulk crystal, with 3 trilayers, of which the lowest is held. Some of the top layer's O were each exchanged for two Cl, at places that were sought with the learned potential PET-MAD and ranked in r²SCAN+rVV10. Its back has the same ending, which is held too. For this record DFT relaxed all but the 42 held atoms of the slab's 120 (Hf₃₆O₆₀Cl₂₄), in a periodic cell of 11.87 by 12.09 Å at 114° (1.31 nm²) that is 30 Å high.", "dft": "Plane-wave PAW DFT in our DFT code, with a cutoff of 570 eV (around which the plane waves fade out), the Γ point alone, Gaussian smearing of 0.02 eV and a dipole correction. Each gas is one molecule in a box, at the same cutoff. Structures were converged on r²SCAN+rVV10's own forces, to 0.03 eV/Å unless a doubt says otherwise, by our optimiser, in which a learned potential only chooses the next point. Each energy is then a single point with a search for lower electronic states, magnetic ones included. The values in HSE06-D3(BJ), rev-vdW-DF2, RPBE and ωB97M-V are such single points on r²SCAN+rVV10's structures, and not those methods' own minima or saddles. RPBE has no dispersion term, so can put a state that dispersion binds, as it does a large adsorbed molecule, far too high.", "search": "Each changed surface was searched with the potential PET-MAD-S 1.6, learned from r²SCAN without spin, with D3(BJ) added, in 288 to 576 relaxations from random starts, short hot dynamics, ligands placed anew and hops of anions. Only forms in which every ligand is whole and bonded to the reacting atom, and no other metal atom has moved by over 1.6 Å, were counted. Those counts include a deeper search, from new starts and with more moves of anions, for the starting surface, the surface with 3 NMe₂ on its Hf atom and 3 Cl fewer, the surface with 4 NMe₂ on its Hf atom and 4 Cl fewer and the surface without its Hf atom and 4 Cl. The prepared surface stays the start unless DFT puts another form over 0.1 eV lower. The vacancy was also searched without the limit on moves, which gained 0.1 eV at most. More starts were then made from these states' forms and their relatives' (with other ligands, or more or fewer, on this slab or a like one), and most were first relaxed and ranked with a second learned potential. Such a start led DFT to the given form of [the starting surface], [the surface with 3 NMe₂ on its Hf atom and 3 Cl fewer] and [the surface with 4 NMe₂ on its Hf atom and 4 Cl fewer]. This record's counts and times leave out that ranking, and the starts that weren't kept. Molecules' shapes and spins were searched with the learned potential OrbMol-v2. DFT relaxed the lowest one or few of each, and its own lowest is given. A lower form may exist."}, "known_errors": ["This sort missed our check against the temperatures at which chlorosilanes and TiCl₄ begin to etch fluoride powders, which tests only an order. Over 17 cases, the energy of an atom's whole removal from one flat face in r²SCAN+rVV10 put 28 of 38 like pairs (74%) in the measured order, where the mark was 75% and chance gives 50%. Those cases rest on seven slabs, and no other ligand or sort of surface was tested.", "A search with twice the effort and another seed led DFT to a form of one of the changed surfaces over 0.1 eV lower in 11 of 46 repeated cases (by up to 1.33 eV). Those repeats were made without any deeper search. On halides, slabs with 1.5 to 2.1 times the atoms changed 12 cases' energies by 0.076 eV on average (2.1% of their mean size), and by at most 0.22. VASP, on the same structures and where it found the same total moments, changed 26 cases' energies by 0.035 eV on average (1.3% of their mean size), and by at most 0.18. A finer k-mesh changed 24 cases' energies by 0.007 eV on average (0.2% of their mean size), and by at most 0.08.", "With two or more ligands on the atom, one search alone can miss a far lower form. ", "Molecules and crystals passed our check of the changes between like cases, against measured or tabulated enthalpies, which include the vibrations that these energies lack. r²SCAN+rVV10's mean errors, with their shares of the enthalpies' mean size, were 0.17 eV (5%) for 19 sublimations of halides, 0.10 eV (9%) for 13 gaseous dimers and adducts, 0.31 eV (33%) for 9 gas reactions that each exchange two to four F for Cl (half of it from InF₃ alone) and 0.33 eV (35%) for 4 reactions that form gaseous acetylacetonates. In the first two groups its values mostly lie above the enthalpies. On r²SCAN+rVV10's structures the four shares were 4, 8, 50 and 52% in HSE06-D3(BJ); 11, 10, 39 and 46% in rev-vdW-DF2; 43, 42, 41 and 53% in RPBE; 4, 5, 35 and 24% in ωB97M-V.", "Energies are electronic ones, extrapolated to no smearing, with no zero-point, thermal or entropy terms and no spin–orbit coupling. They hold for this slab and coverage, and the slab's size wasn't varied for this case.", "These are differences between minima. No barrier was calculated, nor any decomposition of the ligands, and each gas is the one written molecule, though some would condense or form larger ones."], "doubts": ["Its Cl are crowded, as close as about 3 Å, so taking one off also releases strain."], "values": [{"quantity": "energy to take up the last ligand from its acid", "definition": "[the surface with 3 NMe₂ on its Hf atom and 3 Cl fewer] + HNMe₂ → [the surface with 4 NMe₂ on its Hf atom and 4 Cl fewer] + HCl", "eV": {"r²SCAN+rVV10": 1.58, "HSE06-D3(BJ)": 1.68, "rev-vdW-DF2": 1.5, "RPBE": 1.99, "ωB97M-V": 1.67}, "agreement": "The 4 methods with dispersion agree on the sign, and span 0.18 eV, or 11% of r²SCAN+rVV10's value. RPBE, without dispersion, has the same sign as r²SCAN+rVV10."}, {"quantity": "energy for the atom to leave with its ligands", "definition": "[the surface with 4 NMe₂ on its Hf atom and 4 Cl fewer] → [the surface without its Hf atom and 4 Cl] + Hf(NMe₂)₄", "eV": {"r²SCAN+rVV10": 1.98, "HSE06-D3(BJ)": 2.1, "rev-vdW-DF2": 1.45, "ωB97M-V": 2.23}}, {"quantity": "energy for the atom to leave as its plain halide", "definition": "[the starting surface] → [the surface without its Hf atom and 4 Cl] + HfCl₄", "eV": {"r²SCAN+rVV10": 2.27, "HSE06-D3(BJ)": 2.53, "rev-vdW-DF2": 1.85, "RPBE": 0.02, "ωB97M-V": 2.51}, "agreement": "The 4 methods with dispersion agree on the sign, and span 0.68 eV, or 30% of r²SCAN+rVV10's value."}, {"quantity": "energy of the whole removal from this site", "definition": "[the starting surface] + 4 HNMe₂ → [the surface without its Hf atom and 4 Cl] + Hf(NMe₂)₄ + 4 HCl", "eV": {"r²SCAN+rVV10": 6.29, "HSE06-D3(BJ)": 6.54, "rev-vdW-DF2": 5.57, "RPBE": 4.33, "ωB97M-V": 6.48}, "agreement": "The 4 methods with dispersion agree on the sign, and span 0.97 eV, or 15% of r²SCAN+rVV10's value. RPBE, without dispersion, has the same sign as r²SCAN+rVV10."}], "notes": ["With 4 NMe₂, 1 of the surface's own O has changed site. That state's energy includes this, on which the methods can differ much.", "With 4 NMe₂, the Hf atom has moved 4.7 Å from its place in the rebuilt surface.", "Around the vacancy, 1 of the surface's own O has changed site. That state's energy includes this, on which the methods can differ much."], "states": {"about": "All of these are r²SCAN+rVV10's, unless a key names another method. An atom's number is its place in the cell, and a bonded neighbour is any atom within about 1.3 times the sum of the covalent radii. A slab's gap and edges are those of the whole thin slab at its k-points, surface states and underside included, so they aren't the material's own. Where a molecule has no bound empty level, its LUMO is a state of its box. The dipole is the whole cell's, and is positive where its positive end is on top. Numbers differ from state to state. Positions are those of the reacting atom, its ligands and their bonded neighbours, or of the atoms around a vacancy, with the vacuum along +z.", "each": [{"state": "the starting surface", "formula": "Hf₃₆O₆₀Cl₂₄", "other_starts_relaxed_by_dft_lie_higher_by_eV": [0.72, 0.72, 0.75, 0.76], "bonded_neighbours_Å": {"Hf107": "O104 2.06, Cl109 2.29, Cl110 2.34, Cl120 2.50, Cl114 2.52, Cl116 2.86"}, "bonds_that_tie_it_to_the_surface_Å": {"Hf107": [2.06, 2.5, 2.52, 2.86]}, "bader_charges_e": {"Hf107": 2.5}, "gap_eV": {"r²SCAN+rVV10": 3.55, "HSE06-D3(BJ)": 4.51}, "band_edges_from_the_vacuum_eV": {"r²SCAN+rVV10": {"highest_filled": -7.9, "lowest_empty": -4.36}, "HSE06-D3(BJ)": {"highest_filled": -8.5, "lowest_empty": -4.0}}, "dipole_e_Å": -0.1, "positions_Å": "O104 6.71 9.08 15.71; Hf107 6.29 8.54 17.65; Cl109 7.94 8.76 19.23; Cl110 4.61 7.65 19.00; Cl114 7.03 6.25 16.92; Cl116 3.93 8.69 16.04; Cl120 5.54 10.93 17.63"}, {"state": "the surface with 3 NMe₂ on its Hf atom and 3 Cl fewer", "formula": "Hf₃₆C₆H₁₈N₃O₆₀Cl₂₁", "other_starts_relaxed_by_dft_lie_higher_by_eV": [0.79, 0.79, 0.95, 2.51, 2.72, 3.33, 3.54], "bonded_neighbours_Å": {"Hf107": "N118 2.01, N127 2.05, N136 2.24, O104 2.15, Cl112 2.60, Cl114 2.74"}, "bonds_that_tie_it_to_the_surface_Å": {"Hf107": [2.15, 2.6, 2.74]}, "ligands'_bonds_to_metal_atoms_Å": ["NMe₂: N118–Hf107 2.01", "NMe₂: N127–Hf107 2.05", "NMe₂: N136–Hf101 2.36, N136–Hf107 2.24"], "rise_from_its_starting_place_Å": 0.06, "bader_charges_e": {"Hf107": 2.48, "N118": -1.27, "N127": -1.24, "N136": -1.29, "sum over the ligands": -1.66}, "gap_eV": {"r²SCAN+rVV10": 1.88, "HSE06-D3(BJ)": 2.82}, "dipole_e_Å": 0.7}, {"state": "the surface with 4 NMe₂ on its Hf atom and 4 Cl fewer", "formula": "Hf₃₆C₈H₂₄N₄O₆₀Cl₂₀", "other_starts_relaxed_by_dft_lie_higher_by_eV": [0.97, 1.01, 1.01, 3.36, 3.46, 3.58, 3.87], "bonded_neighbours_Å": {"Hf107": "N135 2.02, N144 2.04, N126 2.22, N117 2.22, O105 2.54, C128 2.74, Cl112 2.95"}, "bonds_that_tie_it_to_the_surface_Å": {"Hf107": [2.54, 2.95]}, "ligands'_bonds_to_metal_atoms_Å": ["NMe₂: N117–Hf107 2.22, N117–Hf108 2.42", "NMe₂: N126–Hf102 2.31, N126–Hf107 2.22", "NMe₂: N135–Hf107 2.02", "NMe₂: N144–Hf107 2.04"], "rise_from_its_starting_place_Å": 0.59, "bader_charges_e": {"Hf107": 2.43, "N117": -1.26, "N126": -1.28, "N135": -1.24, "N144": -1.22, "sum over the ligands": -2.25}, "gap_eV": {"r²SCAN+rVV10": 2.35, "HSE06-D3(BJ)": 3.31}, "band_edges_from_the_vacuum_eV": {"r²SCAN+rVV10": {"highest_filled": -5.08, "lowest_empty": -2.73}, "HSE06-D3(BJ)": {"highest_filled": -5.7, "lowest_empty": -2.38}}, "dipole_e_Å": 1.08, "positions_Å": "Hf102 10.78 6.91 15.08; O105 9.53 5.23 15.70; Hf107 9.63 5.26 18.24; Hf108 10.53 3.45 15.25; Cl112 7.11 5.97 16.87; N117 9.60 3.18 17.47; C118 8.17 2.84 17.32; C119 10.12 2.11 18.35; H120 7.66 3.47 16.59; H121 7.59 2.99 18.23; H122 8.04 1.77 17.08; H123 9.49 2.01 19.25; H124 11.13 2.30 18.68; H125 10.10 1.14 17.83; N126 10.92 6.85 17.39; C127 12.33 6.82 17.85; C128 10.24 7.92 18.12; H129 12.83 5.92 17.50; H130 12.87 7.69 17.49; H131 12.36 6.81 18.95; H132 9.22 8.06 17.76; H133 10.75 8.88 18.00; H134 10.21 7.70 19.20; N135 8.22 5.70 19.62; C136 7.73 4.54 20.34; C137 7.40 6.86 19.89; H138 8.39 3.68 20.21; H139 6.72 4.25 20.01; H140 7.69 4.74 21.42; H141 7.73 7.72 19.31; H142 7.45 7.13 20.95; H143 6.35 6.67 19.63; N144 10.96 4.87 19.73; C145 12.27 4.26 19.58; C146 10.80 5.20 21.14; H147 13.06 4.92 19.94; H148 12.49 4.03 18.54; H149 12.34 3.33 20.16; H150 11.62 5.85 21.48; H151 10.83 4.30 21.77; H152 9.86 5.72 21.32"}, {"state": "HNMe₂", "formula": "C₂H₇N", "bonded_neighbours_Å": {"H1": "N2 1.01"}, "bader_charges_e": {"H1": 0.34, "N2": -1.03}}, {"state": "HCl", "formula": "HCl", "bonded_neighbours_Å": {"H1": "Cl2 1.28"}, "bader_charges_e": {"H1": 0.29, "Cl2": -0.29}}, {"state": "the surface without its Hf atom and 4 Cl", "formula": "Hf₃₅O₆₀Cl₂₀", "other_starts_relaxed_by_dft_lie_higher_by_eV": [0.0, 0.34, 0.34, 0.5], "bonded_neighbours_Å": {"Cl115": "Hf94 2.48, Hf101 2.60", "O104": "Hf88 1.93, Hf101 1.98", "Hf101": "O104 1.98, O98 1.98, O77 2.00, O93 2.15, O87 2.29, Cl115 2.60", "Hf94": "O99 2.06, O85 2.11, O82 2.12, O93 2.16, O73 2.22, Cl115 2.48, Cl111 2.68", "Cl108": "Hf59 2.53, Hf89 2.55", "Cl109": "Hf95 2.54, Hf100 2.62", "Hf89": "O105 2.04, O80 2.05, O85 2.20, O83 2.25, O71 2.34, Cl114 2.38, Cl108 2.55", "Hf88": "O104 1.93, O84 2.08, O92 2.14, O79 2.20, O72 2.24, O87 2.26, Cl113 2.69"}, "gap_eV": {"r²SCAN+rVV10": 3.48, "HSE06-D3(BJ)": 4.45}, "dipole_e_Å": 0.34, "positions_Å": "Hf88 2.24 9.04 14.48; Hf89 7.80 5.41 14.71; Hf94 8.46 9.37 14.71; Hf101 5.12 10.62 14.81; O104 3.85 9.27 15.52; Cl108 5.81 6.82 13.96; Cl109 3.71 5.14 16.27; Cl115 6.57 9.03 16.29"}, {"state": "Hf(NMe₂)₄", "formula": "HfC₈H₂₄N₄", "bonded_neighbours_Å": {"Hf1": "N29 2.03, N11 2.03, N20 2.03, N2 2.03"}, "bader_charges_e": {"Hf1": 2.4, "N2": -1.27, "N11": -1.27, "N20": -1.27, "N29": -1.27}, "homo_lumo_gap_eV": {"r²SCAN+rVV10": 4.46, "HSE06-D3(BJ)": 4.8}, "positions_Å": "Hf1 9.56 9.47 10.05; N2 10.56 7.93 9.18; C3 10.69 7.58 7.78; C4 11.19 6.97 10.05; H5 10.24 6.60 7.56; H6 11.75 7.52 7.48; H7 10.20 8.32 7.15; H8 10.77 5.96 9.92; H9 11.06 7.25 11.10; H10 12.28 6.90 9.86; N11 8.38 8.76 11.55; C12 8.25 9.18 12.92; C13 7.56 7.60 11.25; H14 8.55 8.39 13.62; H15 7.21 9.45 13.17; H16 8.88 10.05 13.12; H17 7.82 6.74 11.89; H18 7.69 7.29 10.21; H19 6.49 7.81 11.41; N20 10.90 10.79 10.82; C21 10.40 12.10 11.22; C22 12.33 10.69 10.99; H23 9.31 12.16 11.06; H24 10.86 12.91 10.64; H25 10.59 12.30 12.28; H26 12.63 10.84 12.04; H27 12.87 11.44 10.39; H28 12.68 9.70 10.68; N29 8.40 10.40 8.66; C30 6.96 10.43 8.51; C31 9.07 11.23 7.68; H32 6.65 10.08 7.52; H33 6.56 11.45 8.63; H34 6.48 9.80 9.27; H35 8.75 12.29 7.75; H36 8.86 10.90 6.65; H37 10.15 11.21 7.83"}, {"state": "HfCl₄", "formula": "HfCl₄", "bonded_neighbours_Å": {"Hf1": "Cl5 2.30, Cl4 2.30, Cl2 2.30, Cl3 2.30"}, "bader_charges_e": {"Hf1": 2.39, "Cl5": -0.6}}]}, "run_times": ["r²SCAN+rVV10 relaxation in our DFT code, with the learned potential PET-MAD choosing the steps, 33 runs (115 to 152 atoms): 49 to 765 s each on 16 vCPUs (AMD EPYC, AMD EPYC 9755, Intel Xeon).", "r²SCAN+rVV10 single point in our DFT code, with a search for lower electronic states, 33 runs (115 to 152 atoms): 109 to 581 s each on 16 vCPUs (AMD EPYC, AMD EPYC 9755, Intel Xeon).", "search for low forms with the learned potential PET-MAD and D3(BJ), 10 runs (115 to 152 atoms): 1,629 to 4,598 s each on 16 vCPUs (AMD EPYC, Intel Xeon).", "search for low forms with the learned potential PET-MAD and D3(BJ), 3 runs (115 to 120 atoms): 1,703 to 2,134 s each on 32 vCPUs (AMD EPYC, Intel Xeon).", "rev-vdW-DF2 single point in our DFT code, with a search for lower electronic states, 5 runs (115 to 152 atoms): 59 to 207 s each on 16 vCPUs (AMD EPYC, AMD EPYC 9755).", "RPBE single point in our DFT code, with a search for lower electronic states, 5 runs (115 to 152 atoms): 42 to 174 s each on 16 vCPUs (AMD EPYC, AMD EPYC 9755).", "HSE06-D3(BJ) single point in our DFT code, with a search for lower electronic states, 3 runs (120 to 152 atoms): 22 to 32 s each on one H100.", "ωB97M-V single point in our DFT code, with a search for lower electronic states, 3 runs (120 to 152 atoms): 60 to 77 s each on one H100.", "search for a molecule's low forms with the learned potential OrbMol-v2, 4 runs (2 to 37 atoms): 9 to 178 s each on 8 vCPUs (AMD EPYC, Intel Xeon).", "r²SCAN+rVV10 relaxation of a molecule in our DFT code, with the learned potential OrbMol-v2 choosing the steps, 4 runs (2 to 37 atoms): 13 to 117 s each on 16 vCPUs (AMD EPYC, Intel Xeon).", "r²SCAN+rVV10 single point of a molecule in our DFT code, with a search for lower electronic states, 3 runs (2 to 10 atoms): 37 to 41 s each on 8 vCPUs (AMD EPYC).", "rev-vdW-DF2 single point of a molecule in our DFT code, with a search for lower electronic states, 3 runs (2 to 10 atoms): 21 to 26 s each on 8 vCPUs (AMD EPYC).", "RPBE single point of a molecule in our DFT code, with a search for lower electronic states, 3 runs (2 to 10 atoms): 9 to 13 s each on 8 vCPUs (AMD EPYC).", "HSE06-D3(BJ) single point of a molecule in our DFT code, with a search for lower electronic states, 2 runs (2 to 10 atoms): 17 to 29 s each on 8 vCPUs (AMD EPYC).", "ωB97M-V single point of a molecule in our DFT code, with a search for lower electronic states, 2 runs (2 to 10 atoms): 60 to 83 s each on 8 vCPUs (AMD EPYC).", "HSE06-D3(BJ) single point in our DFT code, with a search for lower electronic states (115 atoms): 23 s on one H200.", "ωB97M-V single point in our DFT code, with a search for lower electronic states (115 atoms): 60 s on one H200.", "r²SCAN+rVV10 single point of a molecule in our DFT code, with a search for lower electronic states (37 atoms): 204 s on 16 vCPUs (Intel Xeon).", "rev-vdW-DF2 single point of a molecule in our DFT code, with a search for lower electronic states (37 atoms): 90 s on 16 vCPUs (Intel Xeon).", "RPBE single point of a molecule in our DFT code, with a search for lower electronic states (37 atoms): 30 s on 16 vCPUs (AMD EPYC).", "HSE06-D3(BJ) single point of a molecule in our DFT code, with a search for lower electronic states (37 atoms): 14 s on one H200.", "ωB97M-V single point of a molecule in our DFT code, with a search for lower electronic states, 2 runs (5 to 37 atoms): 16 to 39 s each on one H200.", "HSE06-D3(BJ) single point of a molecule in our DFT code, with a search for lower electronic states (5 atoms): 12 s on one H100.", "HSE06-D3(BJ) single point in our DFT code, with a search for lower electronic states (115 atoms): 547 s on 16 vCPUs (AMD EPYC).", "ωB97M-V single point in our DFT code, with a search for lower electronic states (115 atoms): 2,744 s on 16 vCPUs (AMD EPYC)."]}